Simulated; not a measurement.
{"formula": "Ga3AlP4", "space_group": "P-43m", "property": "a dopant's or impurity's charge states, levels and formation energy", "of": {"defect": "Sb on Al's site"}, "series": ["Guests on Al's site in Ga3AlP4 (P-43m)", "Sb on Al's site in different crystals"], "results": {"r²SCAN": {"method": {"name": "r²SCAN supercell at one k-point, searched from several starting structures in PBEsol, corrected for its size, and set against HSE06's band edges, with the energies of the states that are stable or nearly so from a larger supercell of 96 atoms", "program": "VASP 6.6.1 for the supercells and the alignment of the band edges, and our DFT code for the host's permittivities, gap in HSE06 and competing phases, with our own scripts for the search, the relaxations and the size correction", "known_error": "As it's run here, against 16 measured levels of s and p elements on a site (12 in Si or Ge), this method was 0.09 eV off on average, or 7% of the gap (34% at worst), where guessing mid-gap is 31% off. That passed our mark. It gave no value for 2 more. The tests of the method as it's run here weren't blind: the calculation, and our rules for which values count, were refined after results on those cases had been seen, though nothing was fitted to them. Formation energies were checked only for 8 interstitial 3d metals in Si, and were 0.43 eV (16%) from measured ones on average, and mostly too low.", "formation_energies": "They are VASP's, all shifted by under 0.01 eV, which is our DFT code's difference from it on single points at a charge of +1, each with its own elements. That is because VASP's PAW files here are lighter."}, "values": {"host_band_gap_in_HSE06_eV": 2.29, "stable_charges": [2, 1, 0], "transition_levels": [{"charges": "+2/+1", "above_valence_band_eV": 1.11, "below_conduction_band_eV": 1.18}, {"charges": "+1/0", "above_valence_band_eV": 1.55, "below_conduction_band_eV": 0.74}], "formation_energy_with_fermi_level_at_valence_band_top_eV": {"+2": -0.28, "+1": 0.83, "0": 2.38, "-1": 4.7, "-2": 7.29}, "formation_energy_with_fermi_level_in_mid_gap_eV": 1.97, "growth_for_these_energies": {"favours_the_defect": "most", "chemical_potentials_from_elements_at_0_K_eV": {"Sb": 0.0, "Al": -1.49}, "in_equilibrium_with": ["elemental P", "elemental Sb", "solid AlP from the Materials Project"]}, "unpaired_electrons": {"+2": 0, "+1": 1, "0": 0}}, "bader_charges": {"method": "Bader's partition of r²SCAN's density in our DFT code, on VASP's structures and spins, in units of e. They are usually much smaller than formal charges.", "by_the_cell's_charge": {"+2": {"guest": 0.87, "atom_that_it_replaces": 2.21, "nearest_neighbours": [{"element": "P", "count": 4, "mean_charge": -0.75, "in_the_perfect_crystal": -1.24}]}, "+1": {"guest": 0.81, "atom_that_it_replaces": 2.21, "nearest_neighbours": [{"element": "P", "count": 4, "mean_charge": -0.82, "in_the_perfect_crystal": -1.24}]}, "0": {"guest": 0.77, "atom_that_it_replaces": 2.21, "nearest_neighbours": [{"element": "P", "count": 4, "mean_charge": -0.89, "in_the_perfect_crystal": -1.24}]}}}, "second_code": {"method": "Our DFT code repeated the stable states in r²SCAN as single points on VASP's structures and spins, with its own PAW files and its own energies of the elements. It then searched each for a lower electronic state, with the spin free and the atoms held. The structures, the band edges, any change in a larger supercell and any hydrogen-like estimate are taken from the first calculation, so those aren't checked.", "levels_above_valence_band": {"(+2/+1)": {"VASP_eV": 1.11, "dft_eV": 1.14, "difference_as_percent_of_the_gap": 1.1}, "(+1/0)": {"VASP_eV": 1.55, "dft_eV": 1.55, "difference_as_percent_of_the_gap": 0.0}}, "formation_energy_from_the_elements_in_mid_gap": {"VASP_eV": 3.47, "dft_eV": 3.47, "difference_as_percent": 0.0}, "search_by_charge": {"+2": "It found no state more than 0.05 eV lower.", "+1": "It found no state more than 0.05 eV lower.", "0": "It found no state more than 0.05 eV lower."}}, "g0w0": {"method": "Our DFT code ran G₀W₀ from r²SCAN, without spin–orbit coupling, on the host's own cell, with a k-mesh of 3×3×3, and on the defect's closed shells, with the supercell's 48 sites and one k-point. A closed shell's quasiparticle gives the level with the atoms held, and our own code corrects that for the cell's size, taking its charge as a point. VASP's energy of the relaxation that follows is added where an electron leaves, and subtracted where one arrives. A level that takes several electrons at once is the mean of its steps. These levels weren't converged in the cell's size or checked against measurements, and a d or f level can depend strongly on the functional from which G₀W₀ starts.", "host's_gap_eV": 2.5, "levels": {"(+2/+1)": {"r²SCAN's_level_as_percent_of_HSE06's_gap": 49, "G₀W₀'s_level_above_its_valence_band_eV": 1.25, "as_percent_of_its_gap": 50, "steps": [{"from_charge": 2, "to_charge": 1, "G₀W₀'s_level_with_the_atoms_held_eV": 1.47, "r²SCAN's_relaxation_energy_eV": 0.22}]}, "(+1/0)": {"r²SCAN's_level_as_percent_of_HSE06's_gap": 68, "G₀W₀'s_level_above_its_valence_band_eV": 1.63, "as_percent_of_its_gap": 65, "steps": [{"from_charge": 0, "to_charge": 1, "G₀W₀'s_level_with_the_atoms_held_eV": 1.43, "r²SCAN's_relaxation_energy_eV": 0.21, "change_in_a_larger_supercell_eV": -0.01}]}}}}, "HSE06": {"method": {"name": "HSE06 supercell at one k-point, with the atoms relaxed from where r²SCAN left them after a search in PBEsol, and corrected for its size, with r²SCAN's changes of energy in a larger supercell of 96 atoms", "program": "Our DFT code, after the semilocal runs in VASP 6.6.1, with our own scripts for the search, the relaxations and the size correction", "known_error": "As it's run here, against 18 measured levels of s and p elements on a site (13 in Si or Ge), this method was 0.08 eV off on average, or 9% of the gap (36% at worst), and mostly too high, where guessing mid-gap is 32% off. That passed our mark. The tests of the method as it's run here weren't blind: the calculation, and our rules for which values count, were refined after results on those cases had been seen, though nothing was fitted to them."}, "values": {"host_band_gap_eV": 2.29, "stable_charges": [2, 1, 0], "transition_levels": [{"charges": "+2/+1", "above_valence_band_eV": 1.23, "below_conduction_band_eV": 1.06}, {"charges": "+1/0", "above_valence_band_eV": 1.57, "below_conduction_band_eV": 0.71}], "capture_of_a_carrier": {"charge_before": 1, "captures": "hole", "zero_phonon_line_eV": 1.23, "relaxation_energy_eV": 0.27, "mean_phonon_energy_meV": 37, "huang_rhys_factor": 7.4, "classical_barrier_to_nonradiative_capture_eV": 0.83, "emission_peak_if_radiative_eV": 0.96, "emission_width_at_300_K_eV": 0.3}}}, "DD-RSH-CAM": {"method": {"name": "DD-RSH-CAM supercell at one k-point, with the atoms relaxed from where r²SCAN left them after a search in PBEsol, and corrected for its size, with r²SCAN's changes of energy in a larger supercell of 96 atoms", "program": "Our DFT code, after the semilocal runs in VASP 6.6.1, with our own scripts for the search, the relaxations and the size correction", "known_error": "As it's run here, against 16 measured levels of s and p elements on a site (13 in Si or Ge), this method was 0.10 eV off on average, or 10% of the gap (42% at worst), and mostly too high, where guessing mid-gap is 31% off. That passed our mark. It gave no value for 2 more. The tests of the method as it's run here weren't blind: the calculation, and our rules for which values count, were refined after results on those cases had been seen, though nothing was fitted to them."}, "values": {"host_band_gap_eV": 2.37, "stable_charges": [2, 1, 0, -1], "transition_levels": [{"charges": "+2/+1", "above_valence_band_eV": 1.33, "below_conduction_band_eV": 1.05}, {"charges": "+1/0", "above_valence_band_eV": 1.63, "below_conduction_band_eV": 0.74}, {"charges": "0/-1", "above_valence_band_eV": 2.36, "below_conduction_band_eV": 0.02}], "capture_of_a_carrier": {"charge_before": 1, "captures": "hole", "zero_phonon_line_eV": 1.33, "relaxation_energy_eV": 0.26, "mean_phonon_energy_meV": 38, "huang_rhys_factor": 7.0, "classical_barrier_to_nonradiative_capture_eV": 1.08, "emission_peak_if_radiative_eV": 1.07, "emission_width_at_300_K_eV": 0.3}}}}, "formation_energy_from_the_elements_in_mid_gap": {"about": "The guest comes from its element at 0 K, and any atom that it replaces returns to its own, so no compound limits their chemical potentials. The Fermi level is in the middle of HSE06's gap, and each method has its own lowest charge there. The elements have r²SCAN's structures and magnetic orders in each method, but for weak moments and moves worth under 0.05 eV, and any change that r²SCAN found in a larger supercell is added in each. Unless it's noted otherwise, the r²SCAN and rev-vdW-DF2 values are VASP's, shifted by our DFT code's difference from it on single points in r²SCAN. The HSE06 value comes from the same code and supercells as its levels, with no dispersion forces. The rev-vdW-DF2 value comes from single points in VASP on r²SCAN's structures and spins, at each charge within 0.5 eV of the lowest in r²SCAN. HSE06's and rev-vdW-DF2's formation energies haven't been checked against measurements. The charge in mid-gap is +1 in r²SCAN, +2 in HSE06, +1 in rev-vdW-DF2.", "r²SCAN": {"program": "VASP, shifted towards our DFT code", "charge": 1, "energy_eV": 3.47}, "HSE06": {"program": "our DFT code", "charge": 2, "energy_eV": 3.44, "by_charge_with_fermi_level_at_valence_band_top_eV": {"+2": 1.15, "+1": 2.38, "0": 3.96}}, "rev-vdW-DF2": {"program": "VASP, shifted towards our DFT code", "charge": 1, "energy_eV": 3.37}, "agreement": {"on_the_sign": "they agree", "spread_eV": 0.1, "spread_as_percent_of_the_mean_size": 3}}, "explaining_quantities": {"about": "These are for the first supercell, and the charges that came out stable, except those whose energy is only an estimate. Each functional relaxes from the last one's structure, and stops once it's predicted to gain under 8 meV more (16 in r²SCAN, after its first step), so distances may be a few hundredths of an Å off its own minimum, or still the last one's. One k-point can split bonds that should be equal, by as much as 6% for a soft centre in a narrow gap, and so a splitting of that size doesn't show a real distortion. A guest's move off its site may be false too. Orbitals are Kohn–Sham ones at the supercell's one k-point, which misses the band edges, and count from that functional's own valence-band top with no correction for the cell's charge, so they aren't transition levels. The nearest atoms needn't all be bonded.", "host_band_edges_on_r²SCAN's_structure_with_the_mean_potentials_aligned": {"r²SCAN": {"valence_band_top_eV": 0.0, "conduction_band_bottom_eV": 1.89}, "HSE06": {"valence_band_top_eV": -0.26, "conduction_band_bottom_eV": 2.03}}, "host_static_permittivity_in_r²SCAN_principal_values": [10.9, 10.9, 10.9], "r²SCAN": {"moments_and_shares": "within VASP's atomic spheres", "nearest_atoms_of_the_replaced_atom_Å": {"P": [2.36, 2.36, 2.36, 2.36]}, "by_charge": {"+2": {"no_atom_moved_in_this_functional": true, "nearest_atoms_Å": {"P": [2.5, 2.5, 2.5, 2.5]}, "guest_off_its_site_Å": 0.0, "largest_move_of_a_host_atom_Å": 0.14, "the_cell's_moment_μB": 0, "highest_filled_orbital": {"eV": -0.77, "percent_on_the_guest": 0}, "lowest_empty_orbital": {"eV": 1.4, "percent_on_the_guest": 25}}, "+1": {"no_atom_moved_in_this_functional": true, "nearest_atoms_Å": {"P": [2.57, 2.58, 2.58, 2.58]}, "guest_off_its_site_Å": 0.02, "largest_move_of_a_host_atom_Å": 0.24, "the_cell's_moment_μB": 1, "moment_on_the_guest_μB": 0.09, "highest_filled_orbital": {"eV": 1.14, "percent_on_the_guest": 24}, "lowest_empty_orbital": {"eV": 1.58, "percent_on_the_guest": 22}}, "0": {"nearest_atoms_Å": {"P": [2.6, 2.63, 2.63, 2.69]}, "guest_off_its_site_Å": 0.23, "largest_move_of_a_host_atom_Å": 0.45, "the_cell's_moment_μB": 0, "highest_filled_orbital": {"eV": 1.25, "percent_on_the_guest": 21}, "lowest_empty_orbital": {"eV": 1.97, "percent_on_the_guest": 10}}}}, "HSE06": {"moments_and_shares": "Hirshfeld's and Voronoi's, in our DFT code", "nearest_atoms_of_the_replaced_atom_Å": {"P": [2.36, 2.36, 2.36, 2.36]}, "by_charge": {"+2": {"nearest_atoms_Å": {"P": [2.47, 2.47, 2.48, 2.48]}, "guest_off_its_site_Å": 0.0, "largest_move_of_a_host_atom_Å": 0.11, "the_cell's_moment_μB": 0, "highest_filled_orbital": {"eV": -0.81, "percent_on_the_guest": 0}, "lowest_empty_orbital": {"eV": 1.97, "percent_on_the_guest": 13}}, "+1": {"no_atom_moved_in_this_functional": true, "nearest_atoms_Å": {"P": [2.57, 2.58, 2.58, 2.58]}, "guest_off_its_site_Å": 0.02, "largest_move_of_a_host_atom_Å": 0.24, "the_cell's_moment_μB": 1, "moment_on_the_guest_μB": 0.11, "highest_filled_orbital": {"eV": 1.29, "percent_on_the_guest": 14}, "lowest_empty_orbital": {"eV": 2.0, "percent_on_the_guest": 12}}, "0": {"nearest_atoms_Å": {"P": [2.58, 2.61, 2.61, 2.68]}, "guest_off_its_site_Å": 0.24, "largest_move_of_a_host_atom_Å": 0.44, "the_cell's_moment_μB": 0, "highest_filled_orbital": {"eV": 1.37, "percent_on_the_guest": 14}, "lowest_empty_orbital": {"eV": 2.38, "percent_on_the_guest": 7}}}}, "DD-RSH-CAM": {"moments_and_shares": "Hirshfeld's and Voronoi's, in our DFT code", "nearest_atoms_of_the_replaced_atom_Å": {"P": [2.35, 2.35, 2.35, 2.35]}, "by_charge": {"+2": {"nearest_atoms_Å": {"P": [2.48, 2.48, 2.48, 2.48]}, "guest_off_its_site_Å": 0.0, "largest_move_of_a_host_atom_Å": 0.13, "the_cell's_moment_μB": 0, "highest_filled_orbital": {"eV": -0.79, "percent_on_the_guest": 0}, "lowest_empty_orbital": {"eV": 2.1, "percent_on_the_guest": 13}}, "+1": {"no_atom_moved_in_this_functional": true, "nearest_atoms_Å": {"P": [2.56, 2.57, 2.57, 2.58]}, "guest_off_its_site_Å": 0.02, "largest_move_of_a_host_atom_Å": 0.24, "the_cell's_moment_μB": 1, "moment_on_the_guest_μB": 0.12, "highest_filled_orbital": {"eV": 1.33, "percent_on_the_guest": 14}, "lowest_empty_orbital": {"eV": 2.15, "percent_on_the_guest": 12}}, "0": {"nearest_atoms_Å": {"P": [2.59, 2.61, 2.61, 2.67]}, "guest_off_its_site_Å": 0.26, "largest_move_of_a_host_atom_Å": 0.46, "the_cell's_moment_μB": 0, "highest_filled_orbital": {"eV": 1.35, "percent_on_the_guest": 14}, "lowest_empty_orbital": {"eV": 2.5, "percent_on_the_guest": 7}}, "-1": {"nearest_atoms_Å": {"P": [2.57, 2.57, 2.65, 2.83]}, "guest_off_its_site_Å": 0.64, "largest_move_of_a_host_atom_Å": 0.44, "the_cell's_moment_μB": 1, "moment_on_the_guest_μB": 0.22, "highest_filled_orbital": {"eV": 1.75, "percent_on_the_guest": 19}, "lowest_empty_orbital": {"eV": 2.39, "percent_on_the_guest": 12}}}}}, "structure": {"host": {"relaxed_in": "r²SCAN", "relaxed_by": "our DFT code", "cell": {"a": 5.459}, "sites": [["Ga", "3c", 0, 0.5, 0.5], ["Al", "1a", 0, 0, 0], ["P", "4e", 0.25, 0.25, 0.25]], "starting_structure": "an ordered model of a disordered alloy, made by putting other elements into a structure from the Materials Project or the Crystallography Open Database and relaxing it with the learned potential PET-OMat"}, "defect_in_r²SCAN": {"supercell_vectors_Å": [[-5.459, -5.459, 5.459], [-5.459, 5.459, 5.459], [-5.459, 0.0, -10.919]], "the_16_nearest_atoms_from_the_guest_by_charge_Å": {"+2": [["P", 1.45, 1.44, 1.44], ["P", -1.45, 1.44, -1.44], ["P", -1.45, -1.44, 1.45], ["P", 1.45, -1.44, -1.45], ["Ga", -0.06, -2.76, -2.76], ["Ga", 0.06, -2.76, 2.77], ["Ga", -2.77, -2.76, -0.06], ["Ga", 2.77, -2.76, 0.06], ["Ga", 2.77, 0.06, -2.77], ["Ga", -2.77, 0.06, 2.77], ["Ga", 0.03, 2.77, -2.77], ["Ga", -0.03, 2.77, 2.78], ["Ga", 2.78, 2.77, -0.04], ["Ga", -2.78, -0.05, -2.77], ["Ga", -2.78, 2.77, 0.04], ["Ga", 2.78, -0.05, 2.77]], "+1": [["P", -1.5, 1.47, -1.48], ["P", -1.5, -1.5, 1.46], ["P", 1.47, -1.5, -1.5], ["P", 1.48, 1.5, 1.49], ["Ga", 2.75, 0.03, -2.76], ["Ga", -2.78, 0.03, 2.75], ["Ga", 2.76, -0.02, 2.77], ["Ga", 0.02, -2.77, 2.76], ["Ga", 2.76, -2.77, 0.02], ["Ga", 0.0, 2.77, -2.78], ["Ga", 2.77, 2.78, -0.03], ["Ga", -0.03, 2.78, 2.78], ["Ga", -0.06, -2.77, -2.79], ["Ga", -2.79, 2.77, 0.02], ["Ga", -2.79, -0.03, -2.78], ["Ga", -2.8, -2.77, -0.05]], "0": [["P", -1.51, -1.47, 1.52], ["P", 1.34, 1.45, 1.74], ["P", -1.74, 1.45, -1.33], ["P", 1.44, -1.76, -1.43], ["Ga", 2.63, -0.1, -2.61], ["Ga", -0.18, 2.69, -2.6], ["Ga", 2.6, 2.69, 0.18], ["Ga", -0.17, -2.9, -2.64], ["Ga", -2.94, -0.08, -2.62], ["Ga", 2.66, -2.9, 0.17], ["Ga", 2.62, -0.09, 2.95], ["Ga", -0.17, 2.72, 2.96], ["Ga", -2.97, 2.72, 0.17], ["Ga", -2.88, -2.83, 0.14], ["Ga", -0.13, -2.83, 2.89], ["Ga", -2.87, -0.06, 2.86]]}}}, "notes": {"on all the methods": ["Charges from +2 to −2 were calculated, in a supercell of 48 atoms whose images lie 9.5 Å apart. There, at one mean-value k-point, away from Γ, VASP relaxed 54 defect structures with PBEsol, and then, with r²SCAN, the best at each charge that the defect held. A relaxation stops, often at its first step in the second functional, once it is predicted to gain under 4 meV more in the first or 8 meV in the second (16 after its first step), and that gain is counted. One that runs out of steps may have up to 50 meV left. The size correction (after Kumagai and Oba) uses a static permittivity of 10.9. Of the structures in PBEsol, 28 began from random distortions, at charges of +2, +1, 0, −1 and −2. Where PBEsol left other forms near the best there, the lowest few were relaxed in r²SCAN too. Last, six in PBEsol began from the best structure of a nearby charge. That stage found no clearly lower state that is counted. Since the first supercell's size can decide between close structures, one more of them, at a charge of 0, was relaxed in r²SCAN in a larger one too. No clearly lower state came of that.", "Only the nearest neighbours are listed, so longer bonds may be left out.", "Every value leaves out spin–orbit coupling, which in r²SCAN narrows the host's gap by 0.02 eV (1%).", "The host was relaxed with its symmetry kept. On a coarser k-mesh that both codes took, VASP's gap with the supercell's PAW files differs from our DFT code's in HSE06 by +0.000 eV (+0.0%), and in DD-RSH-CAM by +0.007 eV (+0.3%).", "DD-RSH-CAM's share of exact exchange comes from the electronic permittivity in r²SCAN, and wasn't made self-consistent. Fitted to the screening in the random-phase approximation on r²SCAN's bands, its inverse range is 1.25 Å⁻¹.", "The search can still miss a lower structure. In 91 settled defects of a random sample, twelve further random starting structures at each charge that they held lowered the least energy at some Fermi level by over 0.1 eV in 11, in r²SCAN's first supercell. The median of those falls was 0.4 eV (17% of the gap), and the largest 1.9 eV. Counting unstable charges too, 27 of 424 states fell by over 0.1 eV. This record's values include no such further random structures.", "To scale any error here, 0.1 eV is 4.4% of this crystal's gap in HSE06. The tests and other runs of ours that the methods' notes cite mostly used earlier builds of the programs."], "on r²SCAN": ["Aligned by the mean electrostatic potential, HSE06's valence-band top lies 0.26 eV below r²SCAN's, and its conduction-band bottom 0.14 eV above r²SCAN's, whose gap is 1.89 eV with the supercell's settings. Unless it is said below, a deep level stays put while those edges move, so its depth changes by that edge's shift.", "With r²SCAN, VASP also relaxed the states that are stable or nearly so in a larger supercell, of 96 atoms whose images lie 13.4 Å apart, and corrected them likewise. That changed their energies by −0.02 eV at +2, −0.03 eV at +1, −0.03 eV at 0, +0.08 eV at −1 and +0.15 eV at −2. The results include those changes, while the structures and the relaxation that follows a capture are the first cell's. Any other charge takes the change of the nearest one that was repeated. Counting from the valence-band top, the first cell alone gave (+2/+1) at 1.11 eV; (+1/0) at 1.55 eV; (0/−1) at 2.21 eV.", "No negative state was found to be stable in the gap (though the crossing (0/−1) lies only 0.03 eV inside the conduction band).", "At a charge of +2, it has 4 P at 2.50 Å, where Al had 4 P at 2.36 Å. At a charge of +1, with one unpaired electron and 85% of the atoms' spin on four P and one Sb, it has 4 P at 2.58 Å, where Al had 4 P at 2.36 Å. At a charge of 0, it has 4 P at 2.60 to 2.69 Å, where Al had 4 P at 2.36 Å.", "At a charge of −2 it or the atoms near it can rearrange, but the best such structure that was found misses being stable by 0.33 eV where it comes nearest: it has 4 P at 2.57 to 3.05 Å and 1 Ga at 2.98 Å, where Al had 4 P at 2.36 Å, and lies 0.8 Å off the site, and one P atom has moved 1.1 Å away from the defect's site.", "These energies put the crystal 3 meV per atom above its competing phases of other formulas, which is within the functional's error, so it is taken as level with them, which narrows the chemical potentials' range or fixes them.", "The atoms then move, by 1.3 amu^½ Å in mass-weighted distance, and give 0.22 eV to phonons, so the emission peaks at 0.96 eV. Of that relaxation, 0.04 eV is the correction for the cell's size, mostly for the ions' polarisation beyond it. The motion and its forces are only those within the cell. By the forces that set off that motion, the phonons' mean energy is 37 meV, and so the Huang–Rhys factor is 6.0. That makes the band 0.21 eV wide at half its height in the cold, and 0.27 eV at 300 K. The two states' parabolas cross 1.0 eV up, which is the classical barrier to capture without light. Any error in HSE06's gap passes into these energies. Stiff modes rule the phonons' mean energy, so the Huang–Rhys factor is a lower bound. In our tests of an earlier version of this method in GaN, emission peaks were 0.15 to 0.9 eV too low, or 4 to 26% of its gap.", "With the Fermi level less than 0.14 eV above the valence-band top its energy is below zero, so it would form until it had pushed the Fermi level back.", "The chemical potentials rest on energies at 0 K in r²SCAN, by our DFT code, of the elements, the host and any competing phases, each relaxed within its symmetry and searched for lower magnetic states in small cells. Those phases were picked from lists of known and predicted crystals by earlier calculations and learned potentials' estimates, so one may have been missed. Unmeasured cells that seem to be only the host with a little of the guest weren't counted."], "on HSE06": ["Our DFT code then relaxed the perfect cell and five of the defect's structures in HSE06, on the same lattice. The perfect cell's atoms hardly moved. The valence-band top and the gap of 2.29 eV are HSE06's by our DFT code for the crystal's own cell, whose atoms were relaxed likewise, but on a k-mesh and with its symmetry kept. That hardly changed the gap.", "At each structure's end our DFT code searched for a lower electronic state, with the net spin free. The atoms were held in that search, so it can miss a state that is lower only once they have moved. For the states that count it found none more than 0.03 eV lower.", "With r²SCAN, VASP also relaxed the states that are stable or nearly so in a larger supercell, of 96 atoms whose images lie 13.4 Å apart, and corrected them likewise. That changed their energies by −0.02 eV at +2, −0.03 eV at +1, −0.03 eV at 0, +0.08 eV at −1 and +0.15 eV at −2. HSE06 wasn't run in that cell, and its energies at those charges are given the same changes. Any other charge takes the change of the nearest one that was repeated.", "As the Fermi level rises through the gap, the defect's charge goes from +2 to +1, then 0. (+2/+1) lies 1.23 eV above the valence-band top and 1.06 eV below the conduction-band bottom. (+1/0) lies 1.57 eV above the valence-band top and 0.71 eV below the conduction-band bottom. No negative state was found to be stable in the gap (though the crossing (0/−1) lies only 0.05 eV inside the conduction band).", "Counting from the valence-band top, the study from r²SCAN's energies, in the same gap, has (+2/+1) at 1.11 eV; (+1/0) at 1.55 eV.", "At a charge of +2, it has 4 P at 2.48 Å, where Al had 4 P at 2.36 Å. At a charge of +1, with one unpaired electron and 70% of the atoms' spin on four P and one Sb, it has 4 P at 2.58 Å, where Al had 4 P at 2.36 Å. At a charge of 0, it has 4 P at 2.58 to 2.68 Å, where Al had 4 P at 2.36 Å.", "At a charge of −2 it can rearrange, but the best such structure that was found misses being stable by 0.29 eV where it comes nearest: it has 4 P at 2.55 to 3.04 Å and 1 Ga at 2.96 Å, where Al had 4 P at 2.36 Å, and lies 0.8 Å off the site, and one P atom has moved 1.1 Å away from the defect's site.", "The defect's own relaxation in HSE06 gained 0.01 eV at +2, 0.00 eV at +1, 0.01 eV at 0, 0.02 eV at −1 and 0.02 eV at −2.", "At a charge of +1 the defect can capture a hole from the valence-band top, which frees 1.23 eV. The atoms then move, by 1.4 amu^½ Å in mass-weighted distance, and give 0.27 eV to phonons, so the emission peaks at 0.96 eV. Of that relaxation, 0.05 eV is the correction for the cell's size, mostly for the ions' polarisation beyond it. The motion and its forces are only those within the cell. By the forces that set off that motion, the phonons' mean energy is 37 meV, and so the Huang–Rhys factor is 7.4. That makes the band 0.24 eV wide at half its height in the cold, and 0.30 eV at 300 K. The two states' parabolas cross 0.83 eV up, which is the classical barrier to capture without light. Any error in HSE06's gap passes into these energies. Stiff modes rule the phonons' mean energy, so the Huang–Rhys factor is a lower bound. This hybrid's light, as it's calculated here, wasn't checked against measurement."], "on DD-RSH-CAM": ["Our DFT code then relaxed the perfect cell and five of the defect's structures in DD-RSH-CAM, on the same lattice. The perfect cell's atoms moved by up to 0.01 Å, which gained 0.01 eV, and the defect's structures were given the same moves beforehand. The valence-band top and the gap of 2.38 eV are DD-RSH-CAM's by our DFT code for the crystal's own cell, whose atoms were relaxed likewise, but on a k-mesh and with its symmetry kept. That widened the gap by 0.01 eV. DD-RSH-CAM's share of exact exchange falls from 100% at short range to 11% at long range, which is the inverse of the crystal's electronic permittivity, and is half way between at 0.4 Å.", "At each structure's end our DFT code searched for a lower electronic state, with the net spin free. The atoms were held in that search, so it can miss a state that is lower only once they have moved. For the states that count it found none more than 0.03 eV lower.", "With r²SCAN, VASP also relaxed the states that are stable or nearly so in a larger supercell, of 96 atoms whose images lie 13.4 Å apart, and corrected them likewise. That changed their energies by −0.02 eV at +2, −0.03 eV at +1, −0.03 eV at 0, +0.08 eV at −1 and +0.15 eV at −2. DD-RSH-CAM wasn't run in that cell, and its energies at those charges are given the same changes. Any other charge takes the change of the nearest one that was repeated.", "As the Fermi level rises through the gap, the defect's charge goes from +2 to +1, then 0, then −1. (+2/+1) lies 1.33 eV above the valence-band top and 1.05 eV below the conduction-band bottom. (+1/0) lies 1.63 eV above the valence-band top and 0.74 eV below the conduction-band bottom. (0/−1) lies 2.36 eV above the valence-band top and 0.02 eV below the conduction-band bottom.", "Counting from the valence-band top, the study from r²SCAN's energies, in HSE06's gap of 2.3 eV, has (+2/+1) at 1.11 eV; (+1/0) at 1.55 eV.", "At a charge of +2, it has 4 P at 2.48 Å, where Al had 4 P at 2.35 Å. At a charge of +1, with one unpaired electron and 69% of the atoms' spin on four P and one Sb, it has 4 P at 2.57 Å, where Al had 4 P at 2.35 Å. At a charge of 0, it has 4 P at 2.59 to 2.67 Å, where Al had 4 P at 2.35 Å, and lies 0.3 Å off the site. At a charge of −1, with one unpaired electron and 34% of the atoms' spin on one Sb and one P, it has 4 P at 2.57 to 2.83 Å, where Al had 4 P at 2.35 Å, and lies 0.6 Å off the site.", "At a charge of −2 it can rearrange, but the best such structure that was found misses being stable by 0.22 eV where it comes nearest: it has 4 P at 2.55 to 3.02 Å and 1 Ga at 2.97 Å, where Al had 4 P at 2.35 Å, and lies 0.8 Å off the site, and one P atom has moved 1.1 Å away from the defect's site.", "The defect's own relaxation in DD-RSH-CAM gained 0.00 eV at +2, 0.00 eV at +1, 0.01 eV at 0, 0.03 eV at −1 and 0.02 eV at −2.", "At a charge of +1 the defect can capture a hole from the valence-band top, which frees 1.33 eV. The atoms then move, by 1.3 amu^½ Å in mass-weighted distance, and give 0.26 eV to phonons, so the emission peaks at 1.07 eV. Of that relaxation, 0.06 eV is the correction for the cell's size, mostly for the ions' polarisation beyond it. The motion and its forces are only those within the cell. By the forces that set off that motion, the phonons' mean energy is 38 meV, and so the Huang–Rhys factor is 7.0. That makes the band 0.23 eV wide at half its height in the cold, and 0.30 eV at 300 K. The two states' parabolas cross 1.1 eV up, which is the classical barrier to capture without light. Any error in DD-RSH-CAM's gap passes into these energies. Stiff modes rule the phonons' mean energy, so the Huang–Rhys factor is a lower bound. This hybrid's light, as it's calculated here, wasn't checked against measurement.", "The level (0/−1) lies so near the conduction-band bottom that the charge −1 may not be stable."]}, "run_times": ["HSE06 single point, with a search for lower states, in our DFT code, 2 runs (48 atoms): 61 to 96 s each on 8 vCPUs (AMD EPYC, Intel Xeon).", "HSE06 relaxation, with a search for lower states, in our DFT code, 6 runs (48 atoms): 35 to 266 s each on 8 vCPUs (AMD EPYC, Intel Xeon).", "HSE06 band edges of the host in our DFT code (8 atoms): 6 s on 16 vCPUs (AMD EPYC).", "HSE06 relaxation of the host's own cell in our DFT code (8 atoms): 9 s on 8 vCPUs (AMD EPYC).", "HSE06 band edges of the host in our DFT code (8 atoms): 7 s on 8 vCPUs (AMD EPYC).", "DD-RSH-CAM single point, with a search for lower states, in our DFT code, 2 runs (48 atoms): 40 to 88 s each on 8 vCPUs (AMD EPYC).", "DD-RSH-CAM relaxation, with a search for lower states, in our DFT code, 6 runs (48 atoms): 55 to 404 s each on 8 vCPUs (AMD EPYC, Intel Xeon).", "DD-RSH-CAM band edges of the host in our DFT code (8 atoms): 7 s on 16 vCPUs (AMD EPYC).", "DD-RSH-CAM relaxation of the host's own cell in our DFT code (8 atoms): 35 s on 8 vCPUs (Intel Xeon).", "DD-RSH-CAM band edges of the host in our DFT code (8 atoms): 15 s on 8 vCPUs (AMD EPYC).", "HSE06 single point of a reference in our DFT code, 2 runs (1 to 2 atoms): 11 to 18 s each on 8 vCPUs (AMD EPYC).", "r²SCAN single point, with a search for lower states, in our DFT code, 4 runs (48 atoms): 22 to 56 s each on 8 vCPUs (AMD EPYC, Intel Xeon).", "r²SCAN single point of a reference in our DFT code, 2 runs (1 to 2 atoms): 6 to 7 s each on 8 vCPUs (Intel Xeon).", "G₀W₀ of the host in our DFT code (8 atoms): 8 s on 16 vCPUs (AMD EPYC).", "G₀W₀ of a doped supercell in our DFT code, 2 runs (48 atoms): 36 to 75 s each on 16 vCPUs (AMD EPYC, Intel Xeon)."]}